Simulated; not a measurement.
{"material": "Si₀.₂₈₁₂₅Ge₀.₅₉₃₇₅Sn₀.₁₂₅/Ge on Ge(001)", "family": "junctions of silicon, germanium and tin", "design": {"substrate": "Ge", "face": "001", "first": "Si0.28125Ge0.59375Sn0.125", "second": "Ge"}, "junction": "Si₀.₂₈₁₂₅Ge₀.₅₉₃₇₅Sn₀.₁₂₅/Ge on Ge(001)", "substrate": "Ge", "face": "001", "method": "VASP. Each layer is strained to the substrate's lattice and relaxed in r²SCAN+rVV10. Its band edges are HSE06's, plus the shift that spin–orbit coupling gives the valence edge in r²SCAN. A superlattice of the two, relaxed in r²SCAN, lines them up. An alloy's conduction edge is the centre of its lowest unfolded valley. Its valence edge comes from the centre of its cell's three top levels, split again by the standard three-band formula, with its parents' calculated splitting under this strain and the cell's own strength of spin–orbit coupling.", "check_against_measurements": {"summary": "Against 19 measured junctions on (001), the barrier for holes missed by 0.10 eV on average, which passed narrowly. Most were measured by only one laboratory each, 17 have pure silicon as one side, and only three differ in tin, by up to 10%. The four barriers for electrons all join silicon to alloys with at most 35% germanium, so those in germanium-rich or tin alloys are unchecked, as are junctions of germanium with its tin alloys, the (110) face and the gaps.", "properties": {"barrier for holes": {"bar": "met", "least_change_taken_as_resolved": "0.2 eV"}, "barrier for electrons": {"bar": "missed, with only four measured junctions against the six needed, though those were 0.05 eV off on average", "least_change_taken_as_resolved": "0.2 eV"}}}, "limits": "The atoms are at rest and the interfaces abrupt. Each layer is taken as coherent and uniform, whether or not it could be grown so. This method's gaps are mostly too small, by up to about 0.3 eV in cubic III–V compounds, 0.5 in cubic II–VI ones and 0.9 in ZnO, so it can close a narrow gap that is really open. Against the centre of the top levels in cells of 256 atoms, in r²SCAN without spin–orbit coupling, an alloy's valence edge was mostly within 0.04 eV, but up to 0.12 too low in alloys of very unlike anions, whose highest, partly localised level lay up to 0.18 above it. The small cell also mixes the valleys, so the conduction edge can lie 0.3 eV above the cell's lowest level, and is then uncertain by about 0.1.", "definition": "A barrier is the step in energy that a carrier meets in passing from the first layer into the second, as the mean of the superlattice's two interfaces. For electrons it is the second layer's conduction edge less the first's, and for holes the first layer's valence edge less the second's.", "barriers_eV": {"HSE06": {"electrons": -0.019, "holes": -0.029}, "HSE06 with spin–orbit coupling": {"electrons": -0.019, "holes": -0.028}}, "alignment_as_calculated": "of type I, with both carriers in the second layer, though its smaller barrier is near enough to zero for the method's error to change the type", "first_layer": {"material": "Si0.28125Ge0.59375Sn0.125", "cell": "one special quasirandom structure of 32 atoms", "unstrained_a_by_Vegards_law_A": 5.699, "mean_strain_in_plane_percent": -0.86, "strain_along_growth_axis_percent": 0.51, "mean_tensile_stress_in_plane_GPa": -1.1, "mean_bond_lengths_A": {"Ge–Ge": 2.453, "Ge–Sn": 2.577, "Si–Ge": 2.405, "Si–Si": 2.379, "Si–Sn": 2.557, "Sn–Sn": 2.705}, "band_gap_eV": {"HSE06": 0.859, "HSE06 with spin–orbit coupling": 0.763}, "HSE06_valleys_above_conduction_edge_eV": {"Δ": [0.01, 0.0, 0.05], "X": [0.05, 0.03, 0.14], "L": [0.07, 0.08, 0.07, 0.1], "Γ": [0.49]}, "splitting_of_top_two_valence_bands_from_its_parents_under_this_strain_eV": 0.071, "small_cells_own_highest_level_above_the_valence_edge_eV": 0.063, "structure_before_relaxing": {"cell_A": [[7.99, 0.0, 0.0], [0.0, 7.99, 0.0], [0.0, 0.0, 11.491]], "symbols": ["Sn", "Si", "Ge", "Sn", "Si", "Ge", "Ge", "Ge", "Sn", "Ge", "Ge", "Ge", "Sn", "Ge", "Si", "Ge", "Ge", "Si", "Ge", "Ge", "Ge", "Si", "Ge", "Ge", "Ge", "Si", "Si", "Si", "Ge", "Ge", "Si", "Ge"], "positions_A": [[0.0, 0.0, 0.718], [1.998, 0.0, 2.155], [1.998, 1.998, 3.591], [0.0, 1.998, 5.027], [0.0, 0.0, 6.464], [1.998, 0.0, 7.9], [1.998, 1.998, 9.336], [0.0, 1.998, 10.773], [0.0, 3.995, 0.718], [1.998, 3.995, 2.155], [1.998, 5.993, 3.591], [0.0, 5.993, 5.027], [0.0, 3.995, 6.464], [1.998, 3.995, 7.9], [1.998, 5.993, 9.336], [0.0, 5.993, 10.773], [3.995, 0.0, 0.718], [5.993, 0.0, 2.155], [5.993, 1.998, 3.591], [3.995, 1.998, 5.027], [3.995, 0.0, 6.464], [5.993, 0.0, 7.9], [5.993, 1.998, 9.336], [3.995, 1.998, 10.773], [3.995, 3.995, 0.718], [5.993, 3.995, 2.155], [5.993, 5.993, 3.591], [3.995, 5.993, 5.027], [3.995, 3.995, 6.464], [5.993, 3.995, 7.9], [5.993, 5.993, 9.336], [3.995, 5.993, 10.773]]}, "structure_after_relaxing": {"cell_A": [[7.99, 0.0, 0.0], [0.0, 7.99, 0.0], [0.0, 0.0, 11.456]], "symbols": ["Sn", "Si", "Ge", "Sn", "Si", "Ge", "Ge", "Ge", "Sn", "Ge", "Ge", "Ge", "Sn", "Ge", "Si", "Ge", "Ge", "Si", "Ge", "Ge", "Ge", "Si", "Ge", "Ge", "Ge", "Si", "Si", "Si", "Ge", "Ge", "Si", "Ge"], "positions_A": [[-0.003, -0.02, 0.756], [2.124, -0.021, 2.184], [2.132, 1.957, 3.52], [-0.009, 1.883, 4.954], [-0.037, -0.102, 6.532], [2.008, -0.058, 7.858], [2.049, 1.971, 9.288], [-0.011, 1.988, 10.598], [-0.038, 4.019, 0.72], [2.095, 4.025, 2.2], [2.066, 6.045, 3.624], [-0.041, 6.108, 4.934], [0.001, 4.087, 6.522], [2.13, 4.037, 7.964], [2.058, 6.009, 9.308], [-0.005, 6.007, 10.535], [4.001, -0.032, 0.741], [5.867, -0.044, 2.206], [5.86, 1.991, 3.488], [4.008, 1.991, 5.056], [4.03, -0.039, 6.441], [5.98, -0.056, 7.864], [5.944, 1.939, 9.257], [4.01, 1.968, 10.785], [4.027, 4.029, 0.71], [5.883, 4.053, 2.225], [5.916, 6.018, 3.596], [4.027, 6.004, 5.029], [4.004, 4.035, 6.42], [5.869, 4.032, 7.97], [5.935, 6.035, 9.282], [4.004, 6.024, 10.725]]}}, "second_layer": {"material": "Ge", "cell": "four atoms", "unstrained_a_by_Vegards_law_A": 5.65, "mean_strain_in_plane_percent": 0.0, "strain_along_growth_axis_percent": 0.0, "mean_tensile_stress_in_plane_GPa": -0.0, "mean_bond_lengths_A": {"Ge–Ge": 2.447}, "band_gap_eV": {"HSE06": 0.812, "HSE06 with spin–orbit coupling": 0.716}, "HSE06_valleys_above_conduction_edge_eV": {"L": [-0.0, -0.0, 0.0, 0.0], "Γ": [0.09], "Δ": [0.24, 0.24, 0.24], "X": [0.44, 0.44, 0.44]}, "r2SCAN_splitting_of_top_two_valence_bands_eV": 0.0, "structure_before_relaxing": {"cell_A": [[3.995, 0.0, 0.0], [0.0, 3.995, 0.0], [0.0, 0.0, 5.65]], "symbols": ["Ge", "Ge", "Ge", "Ge"], "positions_A": [[0.0, 0.0, 0.706], [1.998, 0.0, 2.119], [1.998, 1.998, 3.531], [0.0, 1.998, 4.944]]}, "structure_after_relaxing": {"cell_A": [[3.995, 0.0, 0.0], [0.0, 3.995, 0.0], [0.0, 0.0, 5.65]], "symbols": ["Ge", "Ge", "Ge", "Ge"], "positions_A": [[0.0, 0.0, 0.706], [1.998, 0.0, 2.119], [1.998, 1.998, 3.531], [0.0, 1.998, 4.944]]}}, "superlattice_before_relaxing": {"cell_A": [[7.99, 0.0, 0.0], [0.0, 7.99, 0.0], [0.0, 0.0, 34.134]], "symbols": ["Sn", "Si", "Ge", "Sn", "Si", "Ge", "Ge", "Ge", "Sn", "Ge", "Ge", "Ge", "Sn", "Ge", "Si", "Ge", "Ge", "Si", "Ge", "Ge", "Ge", "Si", "Ge", "Ge", "Ge", "Si", "Si", "Si", "Ge", "Ge", "Si", "Ge", "Sn", "Si", "Ge", "Sn", "Sn", "Ge", "Ge", "Ge", "Ge", "Si", "Ge", "Ge", "Ge", "Si", "Si", "Si", "Ge", "Ge", "Ge", "Ge", "Ge", "Ge", "Ge", "Ge", "Ge", "Ge", "Ge", "Ge", "Ge", "Ge", "Ge", "Ge", "Ge", "Ge", "Ge", "Ge", "Ge", "Ge", "Ge", "Ge", "Ge", "Ge", "Ge", "Ge", "Ge", "Ge", "Ge", "Ge", "Ge", "Ge", "Ge", "Ge", "Ge", "Ge", "Ge", "Ge", "Ge", "Ge", "Ge", "Ge", "Ge", "Ge", "Ge", "Ge"], "positions_A": [[7.987, 7.971, 0.756], [2.124, 7.969, 2.184], [2.132, 1.957, 3.52], [7.982, 1.883, 4.954], [7.953, 7.888, 6.532], [2.008, 7.933, 7.858], [2.049, 1.971, 9.288], [7.979, 1.988, 10.598], [7.953, 4.019, 0.72], [2.095, 4.025, 2.2], [2.066, 6.045, 3.624], [7.95, 6.108, 4.934], [0.001, 4.087, 6.522], [2.13, 4.037, 7.964], [2.058, 6.009, 9.308], [7.985, 6.007, 10.535], [4.001, 7.958, 0.741], [5.867, 7.946, 2.206], [5.86, 1.991, 3.488], [4.008, 1.991, 5.056], [4.03, 7.951, 6.441], [5.98, 7.935, 7.864], [5.944, 1.939, 9.257], [4.01, 1.968, 10.785], [4.027, 4.029, 0.71], [5.883, 4.053, 2.225], [5.916, 6.018, 3.596], [4.027, 6.004, 5.029], [4.004, 4.035, 6.42], [5.869, 4.032, 7.97], [5.935, 6.035, 9.282], [4.004, 6.024, 10.725], [7.987, 7.971, 12.212], [2.124, 7.969, 13.64], [2.132, 1.957, 14.976], [7.982, 1.883, 16.41], [7.953, 4.019, 12.175], [2.095, 4.025, 13.656], [2.066, 6.045, 15.08], [7.95, 6.108, 16.39], [4.001, 7.958, 12.197], [5.867, 7.946, 13.661], [5.86, 1.991, 14.944], [4.008, 1.991, 16.511], [4.027, 4.029, 12.166], [5.883, 4.053, 13.681], [5.916, 6.018, 15.051], [4.027, 6.004, 16.484], [7.99, 7.99, 17.89], [1.998, 7.99, 19.302], [1.998, 1.998, 20.715], [7.99, 1.998, 22.127], [7.99, 7.99, 23.54], [1.998, 7.99, 24.952], [1.998, 1.998, 26.365], [7.99, 1.998, 27.777], [7.99, 7.99, 29.19], [1.998, 7.99, 30.602], [1.998, 1.998, 32.015], [7.99, 1.998, 33.427], [7.99, 3.995, 17.89], [1.998, 3.995, 19.302], [1.998, 5.993, 20.715], [7.99, 5.993, 22.127], [7.99, 3.995, 23.54], [1.998, 3.995, 24.952], [1.998, 5.993, 26.365], [7.99, 5.993, 27.777], [7.99, 3.995, 29.19], [1.998, 3.995, 30.602], [1.998, 5.993, 32.015], [7.99, 5.993, 33.427], [3.995, 7.99, 17.89], [5.993, 7.99, 19.302], [5.993, 1.998, 20.715], [3.995, 1.998, 22.127], [3.995, 7.99, 23.54], [5.993, 7.99, 24.952], [5.993, 1.998, 26.365], [3.995, 1.998, 27.777], [3.995, 7.99, 29.19], [5.993, 7.99, 30.602], [5.993, 1.998, 32.015], [3.995, 1.998, 33.427], [3.995, 3.995, 17.89], [5.993, 3.995, 19.302], [5.993, 5.993, 20.715], [3.995, 5.993, 22.127], [3.995, 3.995, 23.54], [5.993, 3.995, 24.952], [5.993, 5.993, 26.365], [3.995, 5.993, 27.777], [3.995, 3.995, 29.19], [5.993, 3.995, 30.602], [5.993, 5.993, 32.015], [3.995, 5.993, 33.427]]}, "superlattice_after_relaxing": {"cell_A": [[7.99, 0.0, 0.0], [0.0, 7.99, 0.0], [0.0, 0.0, 34.134]], "symbols": ["Sn", "Si", "Ge", "Sn", "Si", "Ge", "Ge", "Ge", "Sn", "Ge", "Ge", "Ge", "Sn", "Ge", "Si", "Ge", "Ge", "Si", "Ge", "Ge", "Ge", "Si", "Ge", "Ge", "Ge", "Si", "Si", "Si", "Ge", "Ge", "Si", "Ge", "Sn", "Si", "Ge", "Sn", "Sn", "Ge", "Ge", "Ge", "Ge", "Si", "Ge", "Ge", "Ge", "Si", "Si", "Si", "Ge", "Ge", "Ge", "Ge", "Ge", "Ge", "Ge", "Ge", "Ge", "Ge", "Ge", "Ge", "Ge", "Ge", "Ge", "Ge", "Ge", "Ge", "Ge", "Ge", "Ge", "Ge", "Ge", "Ge", "Ge", "Ge", "Ge", "Ge", "Ge", "Ge", "Ge", "Ge", "Ge", "Ge", "Ge", "Ge", "Ge", "Ge", "Ge", "Ge", "Ge", "Ge", "Ge", "Ge", "Ge", "Ge", "Ge", "Ge"], "positions_A": [[7.985, 7.982, 0.813], [2.138, 7.973, 2.206], [2.14, 1.95, 3.557], [7.981, 1.878, 4.976], [7.953, 7.889, 6.554], [2.005, 7.932, 7.875], [2.049, 1.966, 9.303], [7.98, 1.984, 10.609], [7.956, 4.01, 0.787], [2.096, 4.025, 2.258], [2.07, 6.054, 3.656], [7.949, 6.115, 4.957], [0.003, 4.087, 6.538], [2.129, 4.038, 7.986], [2.056, 6.012, 9.322], [7.985, 6.005, 10.545], [4.002, 7.961, 0.733], [5.851, 7.948, 2.231], [5.851, 1.986, 3.523], [4.008, 1.989, 5.093], [4.031, 7.949, 6.469], [5.983, 7.933, 7.88], [5.947, 1.932, 9.272], [4.013, 1.954, 10.796], [4.022, 4.031, 0.773], [5.88, 4.053, 2.274], [5.911, 6.023, 3.626], [4.027, 6.006, 5.06], [4.005, 4.037, 6.447], [5.873, 4.032, 7.99], [5.938, 6.039, 9.294], [4.006, 6.036, 10.732], [7.989, 7.966, 12.217], [2.107, 7.961, 13.664], [2.125, 1.977, 14.96], [7.986, 1.998, 16.411], [7.951, 4.018, 12.177], [2.11, 4.023, 13.624], [2.061, 6.012, 15.076], [7.955, 5.993, 16.406], [4.003, 7.953, 12.234], [5.887, 7.939, 13.685], [5.867, 2.004, 14.939], [4.003, 1.996, 16.482], [4.033, 4.029, 12.141], [5.872, 4.05, 13.662], [5.924, 5.99, 15.053], [4.026, 5.994, 16.467], [7.978, 7.9, 17.918], [2.013, 7.961, 19.285], [1.998, 1.998, 20.669], [7.993, 1.999, 22.093], [7.991, 7.996, 23.515], [1.988, 7.996, 24.938], [1.985, 1.998, 26.351], [7.99, 1.997, 27.776], [7.993, 7.996, 29.197], [2.024, 8.0, 30.587], [2.033, 2.006, 32.013], [7.98, 1.993, 33.334], [7.985, 4.087, 17.915], [2.013, 4.027, 19.288], [2.018, 5.994, 20.732], [7.991, 5.993, 22.114], [7.991, 3.991, 23.516], [1.987, 3.99, 24.939], [1.987, 5.994, 26.344], [7.991, 5.996, 27.777], [7.99, 3.992, 29.189], [2.019, 3.99, 30.578], [2.027, 5.99, 31.978], [7.988, 6.003, 33.31], [4.008, 7.955, 17.857], [5.978, 7.967, 19.309], [5.991, 2.0, 20.687], [3.99, 1.999, 22.101], [3.993, 8.003, 23.537], [6.0, 7.997, 24.936], [6.003, 1.998, 26.352], [3.993, 2.0, 27.738], [3.991, 7.995, 29.142], [5.965, 7.998, 30.571], [5.956, 1.999, 31.992], [4.006, 2.01, 33.491], [4.002, 4.03, 17.854], [5.978, 4.02, 19.301], [5.971, 5.991, 20.738], [3.993, 5.991, 22.158], [3.992, 3.982, 23.54], [6.001, 3.99, 24.938], [6.001, 5.995, 26.345], [3.992, 5.994, 27.739], [3.994, 3.995, 29.145], [5.97, 3.993, 30.573], [5.964, 5.997, 31.969], [4.0, 5.985, 33.431]]}, "run_times": ["r²SCAN+rVV10 relaxation of a strained layer in VASP, 2 runs (4 to 32 atoms): 76 to 1,858 s each on 16 vCPUs (AMD EPYC, Intel Xeon).", "r²SCAN and HSE06 levels of a strained layer in VASP, 2 runs (4 to 32 atoms): 237 to 2,880 s each on 16 vCPUs (AMD EPYC, Intel Xeon).", "r²SCAN levels of a strained layer, without and with spin–orbit coupling, in VASP, 2 runs (4 to 32 atoms): 44 to 701 s each on 16 vCPUs (AMD EPYC).", "r²SCAN relaxation of the superlattice in VASP (96 atoms): 1,747 s on 60 vCPUs (Intel Xeon)."]}